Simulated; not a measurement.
{"formula": "Ba6Sc2W3O18", "space_group": "R-3m", "property": "Seebeck coefficient against doping and temperature", "of": {"carriers": "holes"}, "method": {"name": "Boltzmann equation at a constant relaxation time, on HSE06's bands with spin–orbit coupling, as our own script fitted them to its levels and r²SCAN's", "program": "The DFT code and BoltzTraP2 26.3.1", "known_error": "In our only tests with gaps over 1 eV in r²SCAN, on three oxides and TiCoSb, whose gaps reach 2.2 eV, it fell short of all 14 measured coefficients, typically by a third. Our checks add no k-points between the lines that a note describes, so a value can occasionally be off by several times what they show, above all where many bands cross near an edge, as in a supercell."}, "notes": ["Each mass is that of one parabolic band with as many holes and the same conductivity or Seebeck coefficient.", "The values without an axis are for grains of all orientations side by side.", "While one sign of carrier conducts, the coefficient depends on how the relaxation time changes with energy, and not on its length. The second set of values has scattering in proportion to the density of states, which in doped crystals missed measurements by more, nearly always falling short, and sometimes had the wrong sign.", "Doping only moves the Fermi level in the static crystal's bands, which is crude at 10²¹ per cm³. Phonon drag and polarons are left out, and whether the crystal can be so doped or so heated isn't calculated.", "The remaining notes are on the crystal's structure and ground state.", "In a wide-gap oxide of Ti, V, Nb, Ta, Mo or W, the gap in r²SCAN is typically 0 to 15% below the measured edge of absorption, by our tests."], "caution": "Some of these results are doubtful; see the notes after them.", "structure": {"cell": {"a": 5.783, "c": 42.247}, "sites": [["Ba", "6c", 0, 0, 0.0858], ["Ba", "6c", 0, 0, 0.1883], ["Ba", "6c", 0, 0, 0.3627], ["Sc", "6c", 0, 0, 0.2752], ["W", "3a", 0, 0, 0], ["W", "6c", 0, 0, 0.4477], ["O", "18h", 0.1581, 0.8419, 0.9738], ["O", "18h", 0.1593, 0.8407, 0.4169], ["O", "18h", 0.1588, 0.8412, 0.5309]], "relaxed_in": "r²SCAN", "starting_structure": "a guess, made by putting other elements into another crystal's structure, and relaxing or resizing it with learned potentials"}, "values": {"net_doping_per_cm3": [1e+18, 1e+19, 1e+20, 1e+21], "seebeck_coefficient_microvolt_per_K": {"300 K": [770, 572, 375, 188], "600 K": [837, 639, 441, 243], "900 K": [864, 665, 467, 267]}, "seebeck_coefficient_with_scattering_by_density_of_states_microvolt_per_K": {"300 K": [648, 451, 262, 132], "600 K": [801, 602, 406, 226], "900 K": [854, 655, 457, 264]}, "seebeck_coefficient_by_axis_microvolt_per_K": {"a": {"300 K": [777, 579, 383, 195], "600 K": [844, 646, 448, 250], "900 K": [869, 671, 472, 273]}, "c": {"300 K": [732, 533, 336, 146], "600 K": [782, 583, 384, 184], "900 K": [803, 605, 406, 204]}}, "conductivity_over_relaxation_time_1e18_per_ohm_m_s": {"300 K": [0.0071, 0.071, 0.71, 6.9], "600 K": [0.0064, 0.064, 0.64, 6.3], "900 K": [0.0059, 0.059, 0.59, 5.8]}, "conductivity_over_relaxation_time_by_axis_1e18_per_ohm_m_s": {"a": {"300 K": [0.0089, 0.089, 0.89, 8.9], "600 K": [0.0086, 0.086, 0.85, 8.5], "900 K": [0.0081, 0.081, 0.81, 8.0]}, "c": {"300 K": [0.0035, 0.035, 0.34, 2.9], "600 K": [0.0022, 0.021, 0.21, 1.9], "900 K": [0.0015, 0.015, 0.15, 1.3]}}, "fermi_level_below_the_valence_band_top_eV": {"300 K": [-0.15, -0.09, -0.03, 0.04], "600 K": [-0.37, -0.26, -0.14, -0.01], "900 K": [-0.61, -0.43, -0.25, -0.06]}, "conductivity_mass_in_electron_masses": {"300 K": [4.0, 4.0, 4.0, 4.1], "600 K": [4.4, 4.4, 4.4, 4.5], "900 K": [4.8, 4.8, 4.8, 4.9]}, "seebeck_mass_in_electron_masses": {"300 K": [8.5, 8.5, 8.6, 8.6], "600 K": [7.2, 7.2, 7.2, 6.9], "900 K": [5.9, 5.9, 5.8, 5.6]}, "highest_power_factor_over_relaxation_time_1e10_W_per_m_K2_s": {"300 K": 24, "600 K": 37, "900 K": 41}, "doping_at_that_power_factor_per_cm3": {"300 K": 1e+21, "600 K": 1e+21, "900 K": 1e+21}, "seebeck_coefficient_at_that_power_factor_microvolt_per_K": {"300 K": 188, "600 K": 243, "900 K": 267}, "gap_of_these_bands_eV": 4.04}, "ground_state": {"method": "r²SCAN", "program": "dft", "energy_above_hull_meV_per_atom": 0, "magnetic_order": "none"}, "notes_on_the_results": {"notes": ["The bands are r²SCAN's, corrected by a fit to HSE06's own levels at 34 k-points. Near the edges the fit misses a point that is left out of it by about 2 meV, on average.", "The bands have a gap of 4.04 eV, against a gap of 3.06 eV in r²SCAN with spin–orbit coupling.", "The sums count the calculated bands' states within 1.2 eV of the band edges, with BoltzTraP2's limit on the Fermi function's argument (fd._FD_XMAX) set to 60. For the second set, our script finds the mean squared velocity at each energy in bins of 0.005 meV, on up to eight randomly shifted k-meshes.", "BoltzTraP2 interpolated the bands from 586 k-points that symmetry leaves distinct, and misses further points near the edges by about 1 meV. The crystal's lattice planes lie up to 14.1 Å apart, so each k-point near a band edge was put on a line of 16 across the zone, at right angles to those planes. As a check, the sums were repeated with lines of half as many, and with a Fourier series that is smoother from one line to the next, each time with other random shifts. That changes the given tables of Seebeck coefficients and conductivities by 2% or less, with a coefficient's size taken as at least 86 μV/K and at most 500.", "The highest power factor is sought among the dopings of 10¹⁷ to 10²¹ per cm³ that give the coefficient the carriers' own sign, and leave the Fermi level within 0.5 eV of the gap. At 300, 600 and 900 K it is still rising at one of those limits."]}, "run_times": {"this_property": ["r²SCAN+SOC single point with band energies, 5 runs (29 atoms, 32 k-points): from 19 s (bands at 4 k-points) to 77 s (bands at 38 k-points) on 16 vCPUs (Intel Xeon), summing to 3.4 min.", "Gaussian-process model of a hybrid's correction to the bands, 3 runs: 2 to 3 s each on 4 vCPUs (Intel Xeon), summing to 7 s.", "HSE06+SOC single point with band energies, 5 runs (29 atoms, 16 k-points, bands at 6 k-points, light settings): 2.1 to 3.7 min each on 32 vCPUs (Intel Xeon), summing to 13 min.", "r²SCAN+SOC single point with band energies, 8 runs (29 atoms, 32 k-points): from 2.6 min (bands at 66 k-points) to 6.6 min (bands at 65 k-points) on 16 vCPUs (Intel Xeon), summing to 32 min.", "BoltzTraP2, band interpolation and Boltzmann transport, 3 runs (29 atoms, 29 bands): from 22 s (298 irreducible k-points) to 30 s (586 irreducible k-points) on 4 vCPUs (AMD EPYC), summing to 81 s.", "Together these used 16 vCPU-hours."]}}